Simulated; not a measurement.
{"formula": "Sr2MgRh3Zn4", "space_group": "P-4m2", "property": "plasma frequency and Fermi velocity", "method": {"name": "r²SCAN", "program": "The DFT code and BoltzTraP2 26.3.1", "known_error": "In our tests on 28 metals, its plasma frequencies missed the measured ones by 13% in the median and were mostly too high, most of all in the magnets Fe and FeSn, at 1.7 and 2.6 times the measured."}, "notes": ["BoltzTraP2 interpolated the bands from 270 irreducible k-points. The sums over the Fermi surface are at 300 K, without spin–orbit coupling. The plasma frequency is Drude's, unscreened. All electrons are taken to have one mean free path λ, which isn't calculated. Correlations that make electrons heavier are left out."], "structure": {"cell": {"a": 4.204, "c": 11.048}, "sites": [["Sr", "2g", 0, 0.5, 0.268], ["Mg", "1a", 0, 0, 0], ["Rh", "1b", 0.5, 0.5, 0], ["Rh", "2g", 0, 0.5, 0.628], ["Zn", "1c", 0.5, 0.5, 0.5], ["Zn", "1d", 0, 0, 0.5], ["Zn", "2g", 0, 0.5, 0.8556]], "relaxed_in": "r²SCAN", "starting_structure": "a calculated one from the Alexandria database"}, "values": {"plasma_frequency_eV": 3.19, "rms_fermi_velocity_1e5_m_per_s": 4.25, "resistivity_times_mean_free_path_1e-16_ohm_m2": 23.0, "lowest_plasma_frequency_eV": 2.87, "highest_plasma_frequency_eV": 3.34, "resistivity_times_mean_free_path_along_best_axis_1e-16_ohm_m2": 21.1, "resistivity_times_mean_free_path_along_worst_axis_1e-16_ohm_m2": 28.0}, "ground_state": {"method": "r²SCAN", "program": "dft", "energy_above_hull_meV_per_atom": 81, "magnetic_order": "none"}, "notes_on_the_results": {"notes": ["The plasma frequency is 3.34 eV in the ab plane and 2.87 along c, with a root mean square of 3.19. On their own k-mesh, these sums have 0.42 states per eV and atom at the Fermi level.", "The resistivity times λ is 21.1 × 10⁻¹⁶ Ω m² in the ab plane and 28.0 along c, with a harmonic mean of 23.0."]}, "run_times": {"this_property": ["r²SCAN single point with band energies (10 atoms, 256 k-points, bands at 50 k-points): 57 s on 4 vCPUs (Intel Xeon).", "r²SCAN single point with band energies, 4 runs (10 atoms, 256 k-points): from 20 s (bands at 115 k-points) to 57 s (bands at 320 k-points) on 16 vCPUs (Intel Xeon), summing to 2.5 min.", "BoltzTraP2, band interpolation and Boltzmann transport, 3 runs (10 atoms, 7 bands): from 4 s (270 irreducible k-points) to 5 s (115 irreducible k-points) on 4 vCPUs (AMD EPYC), summing to 14 s.", "Together these used 45 vCPU-minutes."]}}